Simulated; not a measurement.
{"formula": "CsRbSnCl4", "space_group": "I4mm", "property": "orbital make-up of the electronic states", "method": {"name": "r²SCAN+rVV10, with Löwdin's projections of the states", "program": "our DFT code", "known_error": "In our tests on 61 crystals, our DFT code and VASP agreed within 0.05 eV on a centre and 1 point on a share nine times in ten, but another choice of orbitals often changes a share by 10 to 60% of itself, and typically moves a centre by 0.1 eV, or by 0.3 for an early metal's d and 0.7 for a metal's p."}, "notes": ["Our DFT code projects the states on free atoms' orbitals, made orthogonal by Löwdin's method, and our own script averages over energy, so counts and shares are approximate.", "A shell's centre is the mean energy of the middle 80% of its filled states, over all its element's atoms, and its marks are the means around their 10% and 90% points. Its count includes its share of the bonds, so a formally empty shell has one too.", "Energies are from the valence-band top, and states are counted down to −17 eV. A shell may have gaps between its marks, so its centre is a mean and needn't be a level. Weight in a distant band can pull a mark far out, and the centre too.", "The shares of the highest filled and the lowest empty state are means over any states that are degenerate with them. Those within 0.3 eV can differ, since a flatter band nearby can outweigh that state.", "The rest of the states lies in shells that aren't named, such as most elements' outer s, or in no orbital, as between the atoms. Most metals' empty p shells aren't projected on, so their neighbours' counts and shares take in part of that weight.", "The empty d shell of Cs isn't projected on, so the other atoms' shares take in part of that weight.", "These states are calculated without spin–orbit coupling, which would split Cs 5p, Rb 4p and Sn 5p.", "The remaining notes are on the crystal's structure and ground state.", "The gap of a halide in r²SCAN+rVV10 is typically 25 to 35% too narrow, by our tests.", "With spin–orbit coupling a gap in r²SCAN+rVV10 is usually too narrow, so it needn't be nearer the real one than the gap without."], "values": {"filled_shells": {"Cs 5p": {"electrons_per_atom": 6.0, "centre_eV": -8.86, "lower_mark_eV": -8.9, "upper_mark_eV": -8.8}, "Rb 4p": {"electrons_per_atom": 6.0, "centre_eV": -11.48, "lower_mark_eV": -11.5, "upper_mark_eV": -11.5}, "Sn 5s": {"electrons_per_atom": 1.9, "centre_eV": -5.59, "lower_mark_eV": -9.7, "upper_mark_eV": -1.0}, "Sn 5p": {"electrons_per_atom": 1.4, "centre_eV": null, "lower_mark_eV": null, "upper_mark_eV": -2.9}, "Cl 3p": {"electrons_per_atom": 5.6, "centre_eV": -3.68, "lower_mark_eV": -5.4, "upper_mark_eV": -2.7}}, "shares_within_0.3_eV_of_the_valence_band_top_percent": {"Cl 3p": 50, "Sn 5s": 40, "Sn 5p": 6, "the rest": 3}, "shares_within_0.3_eV_of_the_conduction_band_bottom_percent": {"Sn 5p": 78, "Cl 3p": 5, "Sn 5s": 1, "the rest": 16}, "shares_of_the_highest_filled_state_percent": {"Cl 3p": 53, "Sn 5s": 42, "Sn 5p": 2, "the rest": 2}, "shares_of_the_lowest_empty_state_percent": {"Sn 5p": 79, "Cl 3p": 3, "the rest": 18}}, "structure": {"cell": {"a": 5.468, "c": 16.849}, "sites": [["Cs", "2a", 0, 0, 0], ["Rb", "2a", 0, 0, 0.2783], ["Sn", "2a", 0, 0, 0.641], ["Cl", "2a", 0, 0, 0.4679], ["Cl", "2a", 0, 0, 0.8014], ["Cl", "4b", 0, 0.5, 0.1481]], "relaxed_in": "r²SCAN+rVV10", "starting_structure": "a calculated one from the Alexandria database"}, "ground_state": {"method": "r²SCAN+rVV10", "program": "our DFT code", "energy_above_hull_meV_per_atom": 55, "magnetic_order": "none"}, "notes_on_the_results": {"notes": ["Part of Sn 5p lies far down, among the s bands, which pull its lower mark down to −16.3 eV, and can pull its centre too, which comes out at −6.78 eV, so neither is given as a value.", "The highest energy at which Cs 5p holds most of the states is −8.76 eV, and the next band begins 0.05 eV above that. The highest energy at which Rb 4p holds most of the states is −11.41 eV, and the next band begins 2.45 eV above that."]}, "run_times": {"this_property": ["Our DFT code, r²SCAN+rVV10 single point with density of states (7 atoms, 5×5×5 k-mesh, 11×11×11 k-mesh for the density of states): 27 s on 16 vCPUs (Intel Xeon)."]}}